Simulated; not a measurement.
{"formula": "Mg(NO3)2·6H2O", "space_group": "P2_1/c", "property": "relaxed structure and formation energy", "method": {"name": "r²SCAN+rVV10", "program": "dft", "known_error": "On molecular and organic crystals with hydrogen in our tests, none with a Hubbard U, it put 14 formation energies 0.1 eV per atom below their measured enthalpies, and made volumes 5% too small, on average. Its competing phases and elements may have used any of our builds. Put on one zero, their energies agreed within 0.13 meV per atom in nine of ten, but about one magnetic run in fifty ended in another state."}, "notes": ["A learned potential took the relaxation's first steps, and DFT finished it. No distortion of lower symmetry was looked for, except any that an order of spins or orbitals brings, so the crystal may be unstable against one.", "The hull is built from a list of measured and predicted phases of these elements, in the same method. Most of those were relaxed by a learned potential and then loosely by DFT, which in a few left the potential's cell as it was.", "The formation energy leaves out zero-point energy, which matters with so much hydrogen.", "The cohesive energy is relative to free atoms, and not to free molecules.", "A label such as H1 counts that element's sites, in the structure's order.", "Our list of phases has no other structure of this formula, so none was compared.", "In a crystal of molecules, the gap in r²SCAN+rVV10 was typically 35 to 45% narrower than by G₀W₀ in our tests."], "values": {"formation_energy_eV_per_atom": -1.064, "energy_above_hull_meV_per_atom": 0, "cohesive_energy_eV_per_atom": 3.79, "band_gap_eV": 4.17, "gap_is_direct": false, "least_direct_gap_eV": 4.22, "density_g_per_cm3": 1.77, "volume_Å3_per_atom": 8.93, "magnetic_order": "none", "dimensions_of_bonding": 0, "is_polar": false, "nearest_neighbours_Å": {"H–O": 0.97, "N–O": 1.25, "Mg–O": 2.05}, "neighbours": {"N": "3 O (2 at 1.25 and 1 at 1.26 Å)", "H1, H2, H3, H4, H5 and H6": "1 O at 0.97 to 0.98 Å, facing 1 O at 1.77 to 1.93 Å (O–H···O 149 to 176°)", "Mg": "6 O (2 at 2.05 and 4 at 2.06 Å) [MgO₆ octahedron]", "O1, O2 and O4": "2 H at 0.97 to 0.98 Å (107 to 109° apart) and 1 Mg at 2.05 to 2.06 Å", "O3, O5 and O6": "1 N at 1.25 to 1.26 Å"}, "lowest_mixture_of_other_formulas": [{"formula": "Mg(NO3)2·2H2O", "space_group": "P2_1/c", "share_of_atoms": 0.556, "formation_energy_eV_per_atom": -1.047, "structure_is_from": "the Materials Project"}, {"formula": "H2O", "space_group": "R-3", "share_of_atoms": 0.444, "formation_energy_eV_per_atom": -1.067, "structure_is_from": "the Materials Project"}], "energy_above_that_mixture_meV_per_atom": -8}, "measured": ["Measured: density 1636 kg/m³ (298 K).", "Measured: density 1.64 g/cm³ (nitromagnesite, X-ray cell).", "Measured: density 1.64 g/cm³ (monoclinic, 298 K).", "Measured: formation enthalpy -2613.3 kJ/mol for Mg(NO3)2(H2O)6 (298 K).", "Measured: formation enthalpy -2611 kJ/mol for Mg(NO3)2(H2O)6 (298 K)."], "structure": {"cell": {"a": 6.206, "b": 12.315, "c": 6.333, "beta": 95.05}, "sites": [["N", "4e", 0.469, 0.2035, 0.5456], ["H", "4e", 0.0695, 0.214, 0.0021], ["H", "4e", 0.1822, 0.6924, 0.5295], ["H", "4e", 0.192, 0.0592, 0.6539], ["H", "4e", 0.1996, 0.5673, 0.1424], ["H", "4e", 0.3742, 0.5121, 0.7657], ["H", "4e", 0.3997, 0.0853, 0.1079], ["Mg", "2a", 0, 0, 0], ["O", "4e", 0.0407, 0.6631, 0.556], ["O", "4e", 0.1425, 0.5073, 0.2186], ["O", "4e", 0.2778, 0.1922, 0.5896], ["O", "4e", 0.2994, 0.0315, 0.1548], ["O", "4e", 0.4111, 0.6229, 0.9654], ["O", "4e", 0.4593, 0.7031, 0.4871]], "relaxed_in": "r²SCAN+rVV10", "before_relaxation": {"source": "a calculated one from the Materials Project", "space_group": "P2_1/c", "cell": {"a": 6.24, "b": 12.695, "c": 6.602, "beta": 93.85}, "sites": [["N", "4e", 0.4707, 0.2034, 0.5436], ["H", "4e", 0.0722, 0.2142, 0.0099], ["H", "4e", 0.1815, 0.6909, 0.5176], ["H", "4e", 0.1938, 0.0632, 0.6594], ["H", "4e", 0.1969, 0.5613, 0.1462], ["H", "4e", 0.3669, 0.5157, 0.7654], ["H", "4e", 0.4003, 0.0795, 0.1126], ["Mg", "2a", 0, 0, 0], ["O", "4e", 0.0371, 0.6608, 0.532], ["O", "4e", 0.1439, 0.5022, 0.2233], ["O", "4e", 0.276, 0.1894, 0.5819], ["O", "4e", 0.3017, 0.0235, 0.1489], ["O", "4e", 0.404, 0.6258, 0.9665], ["O", "4e", 0.4611, 0.7036, 0.485]]}}, "notes_on_the_results": {"notes": ["The strongest bonds, judged by their lengths, form separate MgO₆H₁₂ and NO₃ groups, and the shortest contact between those is H–O at 1.77 Å. Between atoms other than H it is O–O at 2.72 Å.", "The formation energy is relative to N₂ molecules, H₂ molecules, hcp Mg and O₂ molecules.", "The relaxed crystal is itself among the listed phases, one from the Materials Project, and the Materials Project or the COD lists a sample in its space group.", "No moments survive from a start with parallel spins.", "The band gap is indirect, from the zone-boundary point k = (0.5, 0, 0) to a point near k = (0.1, 0, −0.35). The least direct gap lies at the zone-boundary point k = (0.5, 0, 0). Here k is in the reciprocal axes of the conventional cell."]}, "run_times": {"relaxation_and_ground_state": ["The learned potential PET-MAD, first guess at the structure, which DFT may not use (54 atoms): 27 s on 4 vCPUs (Intel Xeon).", "r²SCAN+rVV10 single point (54 atoms, 18 k-points, spin-polarised): 22 s on 4 vCPUs (AMD EPYC 9R45).", "r²SCAN+rVV10 relaxation, 2 runs (54 atoms): 11 s (84 k-points, 2 steps) and 16 s (18 k-points, 10 steps) on 16 vCPUs (AMD EPYC).", "r²SCAN+rVV10 single point with band energies (54 atoms, 18 k-points, bands at 64 k-points): 19 s on 16 vCPUs (Intel Xeon).", "r²SCAN+rVV10 single point with band energies (54 atoms, 18 k-points, bands at 28 k-points): 40 s on 4 vCPUs (Intel Xeon Platinum 8375C).", "Together these used 18 vCPU-minutes."]}}